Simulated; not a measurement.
{"series": "dissociative adsorption, as the crystal changes (reaction: N₂H₄(g) → N₂H₃* + H*; face: (0001)-2×2 with metal adatoms; cover of the other sites: none; site: an adatom and the nearest rest atom)", "what_changes": "the crystal", "about": "These values are gathered from the members' own records, and the series may have further members that aren't given here. A pair of members is compared in the methods that have both. The methods disagree on it if two put it in opposite orders, each by more than any stated margin, and it's otherwise too close to tell if one is within that margin. Signs are counted likewise. A percentage is null where the mean size is within the margin. Agreement between methods doesn't show that they're right.", "quantities": [{"quantity": "the barrier from the lowest earlier minimum on the surface to the saddle, in eV", "methods_and_checks": ["Plane-wave PAW DFT on slabs in the DFT code, with no zero-point terms. A learned potential proposed the structures, r²SCAN+rVV10 converged them, and any other method is a single point on those. This sort of step missed our check against measurements. Against 3 measured activation energies of hydrides' and HCl's sticking on Si(001) and Ge(001), with zero-point terms added and the lowest of our mechanisms for each, r²SCAN+rVV10 was off by 0.33 eV on average (98% of their mean size), and too low in each. On the same structures the error was 0.26 eV (77%) in HSE06-D3(BJ), 0.21 eV (62%) in rev-vdW-DF2, 0.19 eV (57%) in RPBE. An apparent activation energy of sticking is only a rough measure of the saddle's energy from the gas. RPBE has no dispersion term, so can put a state that dispersion binds, as it does a large adsorbed molecule, far too high. The methods' agreement is therefore also counted without it."], "members": [{"member": "AlN, at an adatom and the nearest rest atom (bare Al and bare Al)", "r²SCAN+rVV10": 0.71, "HSE06-D3(BJ)": 0.85, "rev-vdW-DF2": 0.63, "RPBE": 0.72, "ωB97M-V": 0.94}, {"member": "GaN, at an adatom and the nearest rest atom (bare Ga and bare Ga)", "r²SCAN+rVV10": 1.12, "HSE06-D3(BJ)": 1.22, "rev-vdW-DF2": 1.03, "RPBE": 1.09}, {"member": "InN, at an adatom and the nearest rest atom (bare In and bare In)", "note": "Its own record lists a doubt. One of its states has partly filled levels, and so no true spin state. In its lowest product a bond of the surface's own has opened. In its lowest product a fragment is also bonded to a further atom of the surface, and other members may have missed such a form. The program warned of one of its states in HSE06-D3(BJ) and RPBE.", "r²SCAN+rVV10": 1.35, "HSE06-D3(BJ)": 1.46, "rev-vdW-DF2": 1.35, "RPBE": 1.37}], "agreement": {"margin": 0.03, "all methods but RPBE": {"on_each_member's_sign": {"agree": 3, "disagree": 0}, "on_each_pair's_order": {"agree": 3, "disagree": 0}}, "all methods": {"on_each_member's_sign": {"agree": 3, "disagree": 0}, "on_each_pair's_order": {"agree": 3, "disagree": 0}}, "HSE06-D3(BJ) against r²SCAN+rVV10": {"on_each_member's_sign": {"agree": 3, "disagree": 0}, "on_each_pair's_order": {"agree": 3, "disagree": 0}, "mean_difference": 0.117, "mean_absolute_difference_as_percent_of_the_mean_size": 11.0, "mean_absolute_difference_in_changes_between_members_as_percent_of_their_mean_size": 6.3}, "rev-vdW-DF2 against r²SCAN+rVV10": {"on_each_member's_sign": {"agree": 3, "disagree": 0}, "on_each_pair's_order": {"agree": 3, "disagree": 0}, "mean_difference": -0.0567, "mean_absolute_difference_as_percent_of_the_mean_size": 5.3, "mean_absolute_difference_in_changes_between_members_as_percent_of_their_mean_size": 14.1}, "RPBE against r²SCAN+rVV10": {"on_each_member's_sign": {"agree": 3, "disagree": 0}, "on_each_pair's_order": {"agree": 3, "disagree": 0}, "mean_difference": 0.0, "mean_absolute_difference_as_percent_of_the_mean_size": 1.9, "mean_absolute_difference_in_changes_between_members_as_percent_of_their_mean_size": 7.8}}}, {"quantity": "the largest rise on the whole way from the reactants to the products, any desorption included, in eV", "methods_and_checks": ["Plane-wave PAW DFT on slabs in the DFT code, with no zero-point terms. A learned potential proposed the structures, r²SCAN+rVV10 converged them, and any other method is a single point on those. This sort of step missed our check against measurements. Against 3 measured activation energies of hydrides' and HCl's sticking on Si(001) and Ge(001), with zero-point terms added and the lowest of our mechanisms for each, r²SCAN+rVV10 was off by 0.33 eV on average (98% of their mean size), and too low in each. On the same structures the error was 0.26 eV (77%) in HSE06-D3(BJ), 0.21 eV (62%) in rev-vdW-DF2, 0.19 eV (57%) in RPBE. An apparent activation energy of sticking is only a rough measure of the saddle's energy from the gas. RPBE has no dispersion term, so can put a state that dispersion binds, as it does a large adsorbed molecule, far too high. The methods' agreement is therefore also counted without it."], "members": [{"member": "AlN, at an adatom and the nearest rest atom (bare Al and bare Al)", "r²SCAN+rVV10": 0.71, "HSE06-D3(BJ)": 0.85, "rev-vdW-DF2": 0.63, "RPBE": 0.72, "ωB97M-V": 0.94}, {"member": "GaN, at an adatom and the nearest rest atom (bare Ga and bare Ga)", "r²SCAN+rVV10": 1.12, "HSE06-D3(BJ)": 1.22, "rev-vdW-DF2": 1.03, "RPBE": 1.09}, {"member": "InN, at an adatom and the nearest rest atom (bare In and bare In)", "note": "Its own record lists a doubt. One of its states has partly filled levels, and so no true spin state. In its lowest product a bond of the surface's own has opened. In its lowest product a fragment is also bonded to a further atom of the surface, and other members may have missed such a form. The program warned of one of its states in HSE06-D3(BJ) and RPBE.", "r²SCAN+rVV10": 1.35, "HSE06-D3(BJ)": 1.46, "rev-vdW-DF2": 1.35, "RPBE": 1.37}], "agreement": {"margin": 0.03, "all methods but RPBE": {"on_each_member's_sign": {"agree": 3, "disagree": 0}, "on_each_pair's_order": {"agree": 3, "disagree": 0}}, "all methods": {"on_each_member's_sign": {"agree": 3, "disagree": 0}, "on_each_pair's_order": {"agree": 3, "disagree": 0}}, "HSE06-D3(BJ) against r²SCAN+rVV10": {"on_each_member's_sign": {"agree": 3, "disagree": 0}, "on_each_pair's_order": {"agree": 3, "disagree": 0}, "mean_difference": 0.117, "mean_absolute_difference_as_percent_of_the_mean_size": 11.0, "mean_absolute_difference_in_changes_between_members_as_percent_of_their_mean_size": 6.3}, "rev-vdW-DF2 against r²SCAN+rVV10": {"on_each_member's_sign": {"agree": 3, "disagree": 0}, "on_each_pair's_order": {"agree": 3, "disagree": 0}, "mean_difference": -0.0567, "mean_absolute_difference_as_percent_of_the_mean_size": 5.3, "mean_absolute_difference_in_changes_between_members_as_percent_of_their_mean_size": 14.1}, "RPBE against r²SCAN+rVV10": {"on_each_member's_sign": {"agree": 3, "disagree": 0}, "on_each_pair's_order": {"agree": 3, "disagree": 0}, "mean_difference": 0.0, "mean_absolute_difference_as_percent_of_the_mean_size": 1.9, "mean_absolute_difference_in_changes_between_members_as_percent_of_their_mean_size": 7.8}}}, {"quantity": "the saddle's energy from the gas, in eV", "methods_and_checks": ["Plane-wave PAW DFT on slabs in the DFT code, with no zero-point terms. A learned potential proposed the structures, r²SCAN+rVV10 converged them, and any other method is a single point on those. This sort of step missed our check against measurements. Against 3 measured activation energies of hydrides' and HCl's sticking on Si(001) and Ge(001), with zero-point terms added and the lowest of our mechanisms for each, r²SCAN+rVV10 was off by 0.33 eV on average (98% of their mean size), and too low in each. On the same structures the error was 0.26 eV (77%) in HSE06-D3(BJ), 0.21 eV (62%) in rev-vdW-DF2, 0.19 eV (57%) in RPBE. An apparent activation energy of sticking is only a rough measure of the saddle's energy from the gas. RPBE has no dispersion term, so can put a state that dispersion binds, as it does a large adsorbed molecule, far too high. The methods' agreement is therefore also counted without it."], "members": [{"member": "AlN, at an adatom and the nearest rest atom (bare Al and bare Al)", "r²SCAN+rVV10": -1.37, "HSE06-D3(BJ)": -1.32, "rev-vdW-DF2": -1.27, "RPBE": -0.51, "ωB97M-V": -1.13}, {"member": "GaN, at an adatom and the nearest rest atom (bare Ga and bare Ga)", "r²SCAN+rVV10": -0.78, "HSE06-D3(BJ)": -0.68, "rev-vdW-DF2": -0.6, "RPBE": 0.18}, {"member": "InN, at an adatom and the nearest rest atom (bare In and bare In)", "note": "Its own record lists a doubt. One of its states has partly filled levels, and so no true spin state. In its lowest product a bond of the surface's own has opened. In its lowest product a fragment is also bonded to a further atom of the surface, and other members may have missed such a form. The program warned of one of its states in RPBE.", "r²SCAN+rVV10": -0.32, "HSE06-D3(BJ)": -0.2, "rev-vdW-DF2": -0.16, "RPBE": 0.5}], "agreement": {"margin": 0.03, "all methods but RPBE": {"on_each_member's_sign": {"agree": 3, "disagree": 0}, "on_each_pair's_order": {"agree": 3, "disagree": 0}}, "all methods": {"on_each_member's_sign": {"agree": 1, "disagree": 2}, "on_each_pair's_order": {"agree": 3, "disagree": 0}}, "HSE06-D3(BJ) against r²SCAN+rVV10": {"on_each_member's_sign": {"agree": 3, "disagree": 0}, "on_each_pair's_order": {"agree": 3, "disagree": 0}, "mean_difference": 0.09, "mean_absolute_difference_as_percent_of_the_mean_size": 10.9, "mean_absolute_difference_in_changes_between_members_as_percent_of_their_mean_size": 6.7}, "rev-vdW-DF2 against r²SCAN+rVV10": {"on_each_member's_sign": {"agree": 3, "disagree": 0}, "on_each_pair's_order": {"agree": 3, "disagree": 0}, "mean_difference": 0.147, "mean_absolute_difference_as_percent_of_the_mean_size": 17.8, "mean_absolute_difference_in_changes_between_members_as_percent_of_their_mean_size": 7.6}, "RPBE against r²SCAN+rVV10": {"on_each_member's_sign": {"agree": 1, "disagree": 2}, "on_each_pair's_order": {"agree": 3, "disagree": 0}, "mean_difference": 0.88, "mean_absolute_difference_as_percent_of_the_mean_size": 106.9, "mean_absolute_difference_in_changes_between_members_as_percent_of_their_mean_size": 13.3}}}, {"quantity": "the adsorption energy, in eV", "methods_and_checks": ["Plane-wave PAW DFT on slabs in the DFT code, with no zero-point terms. A learned potential proposed the structures, r²SCAN+rVV10 converged them, and any other method is a single point on those. This sort of step missed our check against measurements. Against 3 measured activation energies of hydrides' and HCl's sticking on Si(001) and Ge(001), with zero-point terms added and the lowest of our mechanisms for each, r²SCAN+rVV10 was off by 0.33 eV on average (98% of their mean size), and too low in each. On the same structures the error was 0.26 eV (77%) in HSE06-D3(BJ), 0.21 eV (62%) in rev-vdW-DF2, 0.19 eV (57%) in RPBE. An apparent activation energy of sticking is only a rough measure of the saddle's energy from the gas. RPBE has no dispersion term, so can put a state that dispersion binds, as it does a large adsorbed molecule, far too high. The methods' agreement is therefore also counted without it."], "members": [{"member": "AlN, at an adatom and the nearest rest atom (bare Al and bare Al)", "r²SCAN+rVV10": -2.08, "HSE06-D3(BJ)": -2.17, "rev-vdW-DF2": -1.9, "RPBE": -1.23, "ωB97M-V": -2.07}, {"member": "GaN, at an adatom and the nearest rest atom (bare Ga and bare Ga)", "r²SCAN+rVV10": -1.91, "HSE06-D3(BJ)": -1.9, "rev-vdW-DF2": -1.64, "RPBE": -0.91}, {"member": "InN, at an adatom and the nearest rest atom (bare In and bare In)", "note": "Its own record lists a doubt. In its adsorbed state a bond of the surface's own has already changed. One of its states has partly filled levels, and so no true spin state. In its lowest product a bond of the surface's own has opened. In its lowest product a fragment is also bonded to a further atom of the surface, and other members may have missed such a form. The program warned of one of its states in HSE06-D3(BJ).", "r²SCAN+rVV10": -1.67, "HSE06-D3(BJ)": -1.67, "rev-vdW-DF2": -1.51, "RPBE": -0.86}], "agreement": {"margin": 0.03, "all methods but RPBE": {"on_each_member's_sign": {"agree": 3, "disagree": 0}, "on_each_pair's_order": {"agree": 3, "disagree": 0}}, "all methods": {"on_each_member's_sign": {"agree": 3, "disagree": 0}, "on_each_pair's_order": {"agree": 3, "disagree": 0}}, "HSE06-D3(BJ) against r²SCAN+rVV10": {"on_each_member's_sign": {"agree": 3, "disagree": 0}, "on_each_pair's_order": {"agree": 3, "disagree": 0}, "mean_difference": -0.0267, "mean_absolute_difference_as_percent_of_the_mean_size": 1.8, "mean_absolute_difference_in_changes_between_members_as_percent_of_their_mean_size": 24.4}, "rev-vdW-DF2 against r²SCAN+rVV10": {"on_each_member's_sign": {"agree": 3, "disagree": 0}, "on_each_pair's_order": {"agree": 3, "disagree": 0}, "mean_difference": 0.203, "mean_absolute_difference_as_percent_of_the_mean_size": 10.8, "mean_absolute_difference_in_changes_between_members_as_percent_of_their_mean_size": 26.8}, "RPBE against r²SCAN+rVV10": {"on_each_member's_sign": {"agree": 3, "disagree": 0}, "on_each_pair's_order": {"agree": 3, "disagree": 0}, "mean_difference": 0.887, "mean_absolute_difference_as_percent_of_the_mean_size": 47.0, "mean_absolute_difference_in_changes_between_members_as_percent_of_their_mean_size": 46.3}}}, {"quantity": "the reaction energy, in eV", "methods_and_checks": ["Plane-wave PAW DFT on slabs in the DFT code, with no zero-point terms. A learned potential proposed the structures, r²SCAN+rVV10 converged them, and any other method is a single point on those. This sort of step missed our check against measurements. Against 3 measured activation energies of hydrides' and HCl's sticking on Si(001) and Ge(001), with zero-point terms added and the lowest of our mechanisms for each, r²SCAN+rVV10 was off by 0.33 eV on average (98% of their mean size), and too low in each. On the same structures the error was 0.26 eV (77%) in HSE06-D3(BJ), 0.21 eV (62%) in rev-vdW-DF2, 0.19 eV (57%) in RPBE. An apparent activation energy of sticking is only a rough measure of the saddle's energy from the gas. RPBE has no dispersion term, so can put a state that dispersion binds, as it does a large adsorbed molecule, far too high. The methods' agreement is therefore also counted without it."], "members": [{"member": "AlN, at an adatom and the nearest rest atom (bare Al and bare Al)", "r²SCAN+rVV10": -2.58, "HSE06-D3(BJ)": -2.54, "rev-vdW-DF2": -2.41, "RPBE": -1.64, "ωB97M-V": -2.68}, {"member": "GaN, at an adatom and the nearest rest atom (bare Ga and bare Ga)", "r²SCAN+rVV10": -1.39, "HSE06-D3(BJ)": -1.35, "rev-vdW-DF2": -1.15, "RPBE": -0.41}, {"member": "InN, at an adatom and the nearest rest atom (bare In and bare In)", "note": "Its own record lists a doubt. One of its states has partly filled levels, and so no true spin state. In its lowest product a bond of the surface's own has opened. In its lowest product a fragment is also bonded to a further atom of the surface, and other members may have missed such a form. The program warned of one of its states in HSE06-D3(BJ).", "r²SCAN+rVV10": -1.53, "HSE06-D3(BJ)": -1.48, "rev-vdW-DF2": -1.35, "RPBE": -0.68}], "agreement": {"margin": 0.03, "all methods but RPBE": {"on_each_member's_sign": {"agree": 3, "disagree": 0}, "on_each_pair's_order": {"agree": 3, "disagree": 0}}, "all methods": {"on_each_member's_sign": {"agree": 3, "disagree": 0}, "on_each_pair's_order": {"agree": 3, "disagree": 0}}, "HSE06-D3(BJ) against r²SCAN+rVV10": {"on_each_member's_sign": {"agree": 3, "disagree": 0}, "on_each_pair's_order": {"agree": 3, "disagree": 0}, "mean_difference": 0.0433, "mean_absolute_difference_as_percent_of_the_mean_size": 2.4, "mean_absolute_difference_in_changes_between_members_as_percent_of_their_mean_size": 0.8}, "rev-vdW-DF2 against r²SCAN+rVV10": {"on_each_member's_sign": {"agree": 3, "disagree": 0}, "on_each_pair's_order": {"agree": 3, "disagree": 0}, "mean_difference": 0.197, "mean_absolute_difference_as_percent_of_the_mean_size": 10.7, "mean_absolute_difference_in_changes_between_members_as_percent_of_their_mean_size": 5.9}, "RPBE against r²SCAN+rVV10": {"on_each_member's_sign": {"agree": 3, "disagree": 0}, "on_each_pair's_order": {"agree": 3, "disagree": 0}, "mean_difference": 0.923, "mean_absolute_difference_as_percent_of_the_mean_size": 50.4, "mean_absolute_difference_in_changes_between_members_as_percent_of_their_mean_size": 10.9}}}]}